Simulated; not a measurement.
{"material": "Pa-3 CuS₂(100) on P6/mmm NbAu₂(11-20)", "family": "joints between two conductors", "design": {"substrate": "NbAu2", "film": "CuS2", "fit": 1}, "method": "One abrupt interface between two stoichiometric slabs in vacuum, at 0 K, with the film strained to the substrate. Indices are on the axes of each space group's standard setting. Each crystal was relaxed beforehand in r²SCAN+rVV10 in VASP. The learned potential PET-MAD ranked its faces and endings, and with D3 chose the arrangement, and but for magnetic metals and some other magnets set the film's thinning and inner displacements and each slab's far face, which DFT holds as they are. r²SCAN+rVV10 in our DFT code (PAW, 480 eV, dipole correction) relaxed up to 6 Å on each side of the interface, and the same atoms of each slab alone, for up to three pairs of endings. The values are those of the pair with the highest work of separation less the cost of its two cuts, which is the potential's less what the bare slabs gain in DFT.", "check_against_measurements": {"summary": "The works were compared with published values for 30 pairs. The 6 pairs of solid elements, whose values rest on estimated surface energies, were 0.27 J/m² off (root mean square), but the 24 of a metal on a carbide, nitride or boride, mostly measured as liquid drops and then raised by 28% (the median by which the solid metals' calculated surface energies exceed their liquids' measured surface tensions), were 1.3 J/m² too high on average, and their differences hardly beat predicting none (1.15 against 1.26 J/m²). The work functions of 41 faces, nearly all of elements, were 0.31 eV off, and 0.11 eV too low on average. Works between other compounds, and the distance, are unchecked. About a fifth of the library was added after this comparison: most of its magnets, ordered alloys and semimetals, every crystal of over 24 atoms, and those with Pr, Nd or a noble gas.", "properties": {"work of separation": {"bar": "missed, with an error in a change of 1.18 J/m², against a bar of 0.45 and 1.44 for predicting no change", "least_change_taken_as_resolved": "1.45 J/m²"}, "contact potential": {"bar": "missed, with an error in a change of 0.41 eV, against a bar of 0.30 and 0.82 for predicting no change", "least_change_taken_as_resolved": "0.45 eV"}}}, "warnings": ["Nothing tests how far the two crystals would react in time, or whether this interface could be grown. Other faces, endings or oxygen contents can give very different values."], "caution": "Some of these results are doubtful; see the notes after them.", "substrate": {"formula": "NbAu2", "space_group": "P6/mmm", "lattice_lengths_A": [4.65, 4.65, 2.733], "face": "(11-20)", "cells_in_the_ending": 1, "outer_planes_before_relaxing": "NbAu₂, NbAu₂ at 2.3 Å", "on_the_relaxed_bare_face": "each element's outermost atom lies at a depth of 0.0 Å for Au and 0.3 Å for Nb", "bare_work_function_eV": 5.14}, "film": {"formula": "CuS2", "space_group": "Pa-3", "lattice_lengths_A": [5.761, 5.761, 5.761], "face": "(100)", "cells_in_the_ending": 1, "outer_planes_before_relaxing": "S₂, Cu₂ at 0.6 Å, S₂ at 1.2 Å, S₂ at 2.9 Å", "on_the_relaxed_bare_face": "each element's outermost atom lies at a depth of 0.0 Å for S and 0.7 Å for Cu", "note": "The lattice lengths are the unstrained crystal's, and the bare levels the strained film's.", "bare_work_function_eV": 5.3}, "fit": "2 cells of CuS₂(100) on 3 of NbAu₂(11-20), with [01-1] along [1-100], in 66.1 Å² and 93 atoms; the film is strained by +0.7% and −1.1% in the plane and +0.7% along its normal", "values": {"work_of_separation_J_per_m2": 2.17, "shortest_distance_across_A": 2.35, "contact_potential_eV": 0.16}, "standard_errors": {}, "definitions": {"work_of_separation_J_per_m2": "The energy to part the interface into two relaxed slabs, with the film still strained.", "shortest_distance_across_A": "The shortest distance between an atom of the substrate and one of the film.", "contact_potential_eV": "The film's work function less the substrate's, on the bare faces that join."}, "search": ["the learned potential PET-MAD, with D3's dispersion, relaxed 32 placings, and has a work of separation of 2.40 J/m² for this one", "NbAu₂ ends, before relaxing and in one cell of its face, in NbAu₂, NbAu₂ at 2.3 Å", "CuS₂ ends, before relaxing and in one cell of its face, in S₂, Cu₂ at 0.6 Å, S₂ at 1.2 Å, S₂ at 2.9 Å"], "other_endings": [], "bonding": "shortest distance across 2.35 Å (S–Nb, the film's atom first); contacts within 1.17 times their covalent radii and 0.7 Å of both atoms' shortest: S–Nb 9.1 per nm² at 2.35–2.59 Å, S–Au 4.5 per nm² at 2.46–2.74 Å, Cu–Au 4.5 per nm² at 2.71–3.05 Å", "structure": {"cell_A": [[0.0, 8.055, 0.0], [-8.2, 0.0, 0.0], [0.0, 0.0, 34.56]], "symbols": "Nb Au Au Nb Au Au Nb Au Au Nb Au Au Nb Au Au Nb Au Au Nb Au Au Nb Au Au Nb Au Au Nb Au Au Nb Au Au Nb Au Au Nb Au Au Nb Au Au Nb Au Au S S Cu Cu S S S S Cu Cu S S S S Cu Cu S S S S Cu Cu S S S S Cu Cu S S S S Cu Cu S S S S Cu Cu S S S S Cu Cu S S", "substrate_atoms": 45, "positions_from_the_learned_potential_A": [[-5.47, 0.0, 6.93], [-4.1, 5.47, 6.6], [-4.1, 2.59, 6.6], [-5.47, 4.03, 8.96], [-4.1, 1.36, 9.07], [-4.1, 6.7, 9.07], [-5.47, 8.05, 11.37], [-4.1, 5.37, 11.37], [-4.1, 2.68, 11.37], [-5.47, 4.01, 13.68], [-4.11, 1.34, 13.65], [-4.11, 6.7, 13.68], [-5.46, 8.05, 15.9], [-4.08, 5.49, 16.1], [-4.11, 2.72, 15.92], [-2.73, 0.0, 6.93], [-1.37, 5.47, 6.6], [-1.36, 2.59, 6.6], [-2.74, 4.03, 8.96], [-1.37, 1.36, 9.07], [-1.37, 6.7, 9.07], [-2.73, 8.05, 11.37], [-1.37, 5.37, 11.37], [-1.37, 2.68, 11.37], [-2.72, 4.02, 13.66], [-1.38, 1.31, 13.64], [-1.38, 6.7, 13.69], [-2.77, 0.01, 15.94], [-1.36, 5.26, 15.95], [-1.36, 2.49, 16.05], [-8.2, 0.0, 6.93], [-6.83, 5.47, 6.6], [-6.83, 2.59, 6.6], [-0.0, 4.03, 8.96], [-6.83, 1.36, 9.07], [-6.84, 6.7, 9.07], [0.0, 8.05, 11.37], [-6.83, 5.37, 11.37], [-6.83, 2.68, 11.37], [-8.2, 4.0, 13.69], [-6.85, 1.35, 13.68], [-6.85, 6.71, 13.68], [-0.03, 7.99, 15.92], [-6.78, 5.19, 15.94], [-6.83, 2.44, 16.18], [-1.16, 1.52, 27.96], [-2.03, 6.4, 27.95], [-4.19, 3.57, 27.17], [-4.03, 7.45, 27.16], [-2.9, 1.49, 26.9], [-2.06, 4.68, 26.88], [-0.06, 2.6, 24.98], [-0.92, 7.47, 24.98], [-6.2, 1.42, 24.47], [-2.14, 1.45, 24.48], [-4.16, 0.25, 23.85], [-3.32, 3.45, 23.85], [-1.28, 1.4, 22.08], [-2.09, 6.33, 22.11], [-4.19, 3.45, 21.55], [-4.17, 7.5, 21.49], [-2.93, 1.41, 20.9], [-2.13, 4.63, 21.01], [-0.13, 2.67, 19.23], [-1.44, 7.56, 17.86], [-6.41, 1.47, 18.69], [-2.1, 1.64, 18.63], [-4.19, 0.42, 17.95], [-3.4, 3.54, 18.16], [-5.26, 5.55, 27.96], [-6.13, 2.38, 27.95], [-0.09, 7.6, 27.17], [-8.13, 3.42, 27.16], [-7.0, 5.52, 26.9], [-6.16, 0.65, 26.88], [-4.16, 6.62, 24.98], [-5.02, 3.45, 24.98], [-2.1, 5.45, 24.47], [-6.24, 5.48, 24.48], [-0.06, 4.28, 23.85], [-7.42, 7.48, 23.85], [-5.4, 5.51, 22.17], [-6.25, 2.26, 22.11], [-0.04, 7.48, 21.69], [-0.08, 3.44, 21.57], [-7.1, 5.52, 21.05], [-6.3, 0.6, 20.92], [-4.15, 6.69, 19.27], [-5.09, 3.44, 19.31], [-2.2, 5.52, 18.81], [-6.15, 5.45, 18.9], [-0.12, 4.5, 18.28], [-6.8, 7.32, 17.72]], "relaxed_positions_A": [[-5.47, 0.0, 6.93], [-4.1, 5.47, 6.6], [-4.1, 2.59, 6.6], [-5.47, 4.03, 8.96], [-4.1, 1.36, 9.07], [-4.1, 6.7, 9.07], [-5.47, 8.05, 11.37], [-4.1, 5.37, 11.37], [-4.1, 2.68, 11.37], [-5.45, 3.96, 13.65], [-4.09, 1.34, 13.67], [-4.11, 6.7, 13.68], [-5.42, 8.06, 15.92], [-3.97, 5.46, 16.05], [-4.12, 2.69, 15.97], [-2.73, 0.0, 6.93], [-1.37, 5.47, 6.6], [-1.36, 2.59, 6.6], [-2.74, 4.03, 8.96], [-1.37, 1.36, 9.07], [-1.37, 6.7, 9.07], [-2.73, 8.05, 11.37], [-1.37, 5.37, 11.37], [-1.37, 2.68, 11.37], [-2.69, 3.99, 13.7], [-1.37, 1.29, 13.64], [-1.37, 6.67, 13.72], [-2.76, 0.05, 16.08], [-1.26, 5.22, 15.98], [-1.36, 2.53, 16.01], [-8.2, 0.0, 6.93], [-6.83, 5.47, 6.6], [-6.83, 2.59, 6.6], [-0.0, 4.03, 8.96], [-6.83, 1.36, 9.07], [-6.84, 6.7, 9.07], [0.0, 8.05, 11.37], [-6.83, 5.37, 11.37], [-6.83, 2.68, 11.37], [-8.17, 3.99, 13.66], [-6.84, 1.34, 13.68], [-6.85, 6.7, 13.68], [-0.03, 7.97, 15.96], [-6.69, 5.08, 15.86], [-6.84, 2.39, 16.23], [-1.21, 1.61, 28.11], [-2.08, 6.49, 28.1], [-4.25, 3.66, 27.31], [-4.09, 7.54, 27.31], [-2.95, 1.58, 27.04], [-2.11, 4.77, 27.02], [-0.12, 2.68, 25.12], [-0.97, 7.56, 25.13], [-6.25, 1.5, 24.62], [-2.19, 1.54, 24.62], [-4.21, 0.34, 23.99], [-3.38, 3.54, 24.0], [-1.3, 1.5, 22.14], [-2.13, 6.42, 22.23], [-4.22, 3.54, 21.7], [-4.21, 7.61, 21.63], [-2.99, 1.53, 21.0], [-2.16, 4.74, 21.11], [-0.15, 2.75, 19.27], [-1.37, 7.77, 18.03], [-6.31, 1.71, 18.8], [-2.21, 1.77, 18.68], [-4.34, 0.45, 18.09], [-3.44, 3.68, 18.2], [-5.31, 5.64, 28.11], [-6.18, 2.46, 28.1], [-0.15, 7.69, 27.31], [-8.19, 3.51, 27.31], [-7.05, 5.61, 27.04], [-6.21, 0.74, 27.02], [-4.22, 6.71, 25.12], [-5.07, 3.53, 25.13], [-2.15, 5.53, 24.62], [-6.29, 5.56, 24.62], [-0.11, 4.37, 23.99], [-7.48, 7.57, 24.0], [-5.45, 5.6, 22.34], [-6.3, 2.35, 22.19], [-0.08, 7.58, 21.81], [-0.13, 3.53, 21.67], [-7.16, 5.62, 21.22], [-6.35, 0.7, 20.98], [-4.19, 6.79, 19.39], [-5.06, 3.57, 19.44], [-2.23, 5.65, 18.84], [-6.2, 5.53, 19.17], [-0.19, 4.62, 18.42], [-6.75, 6.92, 17.48]], "largest_force_eV_per_A": 0.077}, "notes_on_the_results": {"warnings": ["The joined cell has rearranged, moving an atom of S in CuS₂ by 1.4 Å, and another search could end elsewhere.", "The crystals have begun to react or mix, and the values include that. These atoms have lost at least half of their shortest bonds to their own crystal, and are bonded to the other: 2 S of CuS₂ (from S to Nb)."]}, "run_times": ["structure search with the learned potential PET-MAD and D3 (93 atoms): 206 s on 16 vCPUs (AMD EPYC).", "r²SCAN+rVV10 relaxation of a slab in our DFT code, 3 runs (45 to 93 atoms): 30 to 173 s each on 16 vCPUs (AMD EPYC).", "r²SCAN+rVV10 single point of a slab in our DFT code, 3 runs (45 to 93 atoms): 45 to 108 s each on 16 vCPUs (AMD EPYC, Intel Xeon)."]}